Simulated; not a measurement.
{"material": "IrSi on InP(110)", "family": "semiconductors under one contact", "design": {"semiconductor": "InP", "face": "(110)", "contact": "IrSi"}, "name": "IrSi on InP(110)", "semiconductor": "InP", "semiconductor_face": "(110)", "contact": "IrSi", "contact_structure": "MnP type", "contact_space_group": "Pnma", "spin": "none, so any magnetic order is left out", "terminating_element": null, "segregated_element": null, "method": "Periodic cells of alternating semiconductor and contact, each with two interfaces and its own orientation of the contact, which takes the strain. The learned potential PET-MAD chose each cell's endings and arrangement. Our DFT code then relaxed all but the semiconductor's middle in r²SCAN (PAW, 480 eV). A barrier joins r²SCAN's Fermi level to the bulk's HSE06 band edges through the electrostatic potential in that middle, with spin–orbit coupling in the valence edge. It and the interface energy are means of the cell's two interfaces. The interface energy is against the bulk semiconductor and the strained contact, whose strain energy is the learned potential's, at the chemical potentials given, which are in the middle of any range that is left free, and against the pure element for any added atoms. That with no reservoir has each cell at the potentials that favour it least, of those that the two crystals allow. A relaxation has settled once its forces are under 0.12 eV/Å and the next step promises under 0.03 eV, or once they are under 0.35 eV/Å and two steps have gained under 0.03 eV.", "check_against_measurements": {"summary": "The calculated electron barriers were compared with 84 published values, for cleanly laid metals and a few silicides on 16 semiconductors, and their difference between two semiconductors under one contact was 0.42 eV off (root mean square), or 0.38 eV without two partly finished cases. Diamond, SiC, GaN and ZnO were then set aside, as their barriers had been 0.6 to 1.2 eV off in separate checks of changing the contact, and on the other eleven it was 0.30 eV off, against 0.58 eV for predicting none, with barriers that were 0.16 eV too low on average, and nearly 0.4 eV on ZnS, ZnTe and CdTe. The difference between two contacts on one III–V crystal was worse than predicting none, and so was that between two nitrides or other such compounds on Si or Ge. On Ge, counting a later comparison, six of the seven contacts that were calculated under 0.35 eV measure 0.49 to 0.60. The ordered alloys, InAs, GaSb, AlSb, AlP, BP, BAs, BeTe, CdSe, the polar faces of CdS, compound contacts on any of these but Si and Ge, hole barriers, interface energies and the effect of changing the face are unchecked.", "properties": {"electron barrier": {"bar": "missed, with an error in a change of 0.42 eV, against a bar of 0.40 and 1.50 for predicting no change, once two partly finished cases are counted", "least_change_taken_as_resolved": "0.45 eV"}}, "failed": {"a barrier's change between two contacts on one III–V crystal": "an error in a change of 0.22 eV, against a bar of 0.40 and 0.17 for predicting no change", "a barrier's change between two nitrides or other such compounds on Si or Ge": "an error in a change of 0.36 eV, against a bar of 0.40 and 0.26 for predicting no change"}}, "notes": ["every interface is clean and at 0 K; the search lets the outer 3 to 4 Å of each crystal mix, which for a reactive metal can take up most or all of the contact, as that may be only 11 Å thick", "the search is short and can miss the lowest arrangement, and the barriers have no image lowering or band bending", "the k-mesh is shifted to leave out the zone's centre, so states at a band's very edge aren't sampled; a negative barrier means that the Fermi level lies in the band, and its size is rough", "VASP supplied the band edges' small steps from the k-mesh to the true extrema, and the spin–orbit shift"], "caution": "Some of these results are doubtful; see the notes after them.", "electron_barrier_eV": 0.32, "hole_barrier_eV": 1.01, "hse06_band_gap_eV": 1.34, "interface_energy_J_per_m2": 1.18, "interface_energy_with_no_reservoir_J_per_m2": 1.42, "values_are": "means over the cells", "cells_without_a_result": 0, "barrier_standard_error_eV": 0.08, "barrier_standard_error_is": "from these cells' scatter", "chemical_potentials_against_the_elements_eV": {"In": -0.38, "P": -0.38, "Ir": -0.73, "Si": -0.73}, "cells": [{"contact_face": "(010)", "contact_strains_percent": [0.4, -5.8], "area_angstrom2": 98.6, "formula": "In58Ir54P56Si54", "electron_barrier_eV": 0.13, "hole_barrier_eV": 1.21, "interface_energy_J_per_m2": 1.36, "k_mesh": [4, 2, 1], "largest_force_eV_per_angstrom": 0.068, "relaxation_settled": true, "thickest_mixed_layer_angstrom": 0.0, "contact_atoms": 108, "contact_atoms_over_3.6_angstrom_from_the_semiconductors": 76, "structure_from_the_learned_potential": {"lattice_angstrom": [[0.0, 5.904, 0.0], [-16.698, 0.0, 0.0], [-7.683, -2.964, 45.353]], "species": ["Si", "Ir", "Ir", "Si", "Si", "Si", "Si", "Ir", "Ir", "Ir", "Ir", "Si", "Ir", "Ir", "Ir", "Si", "Ir", "Si", "Si", "Si", "Si", "Si", "Ir", "Ir", "P", "P", "In", "P", "In", "In", "P", "In", "In", "In", "In", "P", "In", "P", "P", "In", "P", "P", "P", "In", "In", "P", "In", "P", "In", "In", "P", "P", "In", "P", "In", "In", "P", "In", "In", "In", "In", "P", "P", "P", "P", "In", "In", "In", "In", "P", "P", "P", "P", "In", "In", "In", "In", "P", "P", "P", "P", "In", "In", "In", "In", "P", "P", "P", "P", "In", "In", "In", "In", "P", "P", "P", "P", "In", "In", "In", "In", "P", "P", "P", "P", "P", "In", "In", "P", "In", "P", "P", "In", "In", "P", "In", "P", "In", "In", "P", "P", "P", "In", "P", "P", "In", "P", "In", "In", "In", "In", "P", "In", "In", "In", "P", "P", "P", "Ir", "Ir", "Si", "Si", "Si", "Si", "Ir", "Si", "Ir", "Si", "Ir", "Ir", "Si", "Ir", "Ir", "Ir", "Ir", "Si", "Si", "Si", "Si", "Si", "Ir", "Ir", "Ir", "Ir", "Ir", "Ir", "Ir", "Ir", "Si", "Si", "Si", "Si", "Si", "Si", "Si", "Si", "Si", "Si", "Si", "Si", "Ir", "Ir", "Ir", "Ir", "Ir", "Ir", "Ir", "Ir", "Ir", "Ir", "Ir", "Ir", "Si", "Si", "Si", "Si", "Si", "Si", "Si", "Si", "Si", "Si", "Si", "Si", "Ir", "Ir", "Ir", "Ir", "Ir", "Ir", "Ir", "Ir", "Ir", "Ir", "Ir", "Ir", "Si", "Si", "Si", "Si", "Si", "Si"], "cartesian_positions_angstrom": [[-1.017, 1.326, -17.511], [-4.904, 5.731, -17.545], [-13.202, 5.114, -17.563], [-14.9, 3.409, -17.46], [-12.265, 1.414, -17.478], [-9.336, 3.496, -17.407], [-3.925, 3.463, -17.416], [-2.093, 5.06, -17.394], [-10.437, 5.665, -17.352], [-7.644, 5.203, -17.328], [-15.976, 5.546, -17.354], [-6.691, 1.551, -17.262], [-10.563, 2.189, -15.927], [-2.173, 2.62, -15.872], [-16.038, 2.051, -15.867], [-3.188, 0.491, -15.868], [-13.306, 2.724, -15.799], [-5.837, 4.39, -15.786], [-11.547, 4.352, -15.789], [-0.343, 4.208, -15.757], [-14.138, 0.501, -15.772], [-8.748, 0.62, -15.653], [-4.917, 2.185, -15.627], [-7.748, 2.909, -15.439], [-4.779, 5.877, -14.366], [-13.108, 5.006, -14.177], [-0.993, 1.135, -13.982], [-8.424, 4.914, -13.96], [-14.932, 3.027, -13.61], [-9.982, 2.934, -13.53], [-0.537, 4.56, -13.442], [-3.18, 3.453, -13.428], [-6.38, 2.148, -13.401], [-12.555, 0.097, -11.749], [-4.045, 5.696, -11.602], [-2.114, 1.501, -11.539], [-8.309, 5.799, -11.516], [-10.374, 1.48, -11.498], [-14.621, 1.611, -11.489], [-16.655, 0.059, -11.257], [-6.168, 1.255, -11.145], [-12.498, 4.529, -9.555], [-8.374, 4.376, -9.406], [-10.48, 2.951, -9.399], [-2.1, 2.931, -9.392], [-4.16, 4.405, -9.371], [-14.537, 3.004, -9.366], [-16.678, 4.382, -9.31], [-6.251, 2.967, -9.274], [-12.514, 5.885, -7.332], [-10.451, 1.481, -7.324], [-14.581, 1.483, -7.322], [-8.37, 5.896, -7.31], [-2.075, 1.466, -7.31], [-4.162, 5.898, -7.294], [-16.682, 0.023, -7.262], [-6.265, 1.439, -7.258], [-10.436, 2.952, -5.218], [-6.262, 2.952, -5.218], [-2.087, 2.952, -5.218], [-14.611, 2.952, -5.218], [-12.524, 4.428, -5.218], [-8.349, 4.428, -5.218], [-4.174, 4.428, -5.218], [0.0, 4.428, -5.218], [-8.349, 0.0, -3.131], [-4.174, 0.0, -3.131], [0.0, 0.0, -3.131], [-12.524, 0.0, -3.131], [-10.436, 1.476, -3.131], [-6.262, 1.476, -3.131], [-2.087, 1.476, -3.131], [-14.611, 1.476, -3.131], [-6.262, 2.952, -1.044], [-2.087, 2.952, -1.044], [-14.611, 2.952, -1.044], [-10.436, 2.952, -1.044], [-8.349, 4.428, -1.044], [-4.174, 4.428, -1.044], [0.0, 4.428, -1.044], [-12.524, 4.428, -1.044], [-4.174, 0.0, 1.044], [0.0, 0.0, 1.044], [-12.524, 0.0, 1.044], [-8.349, 0.0, 1.044], [-6.262, 1.476, 1.044], [-2.087, 1.476, 1.044], [-14.611, 1.476, 1.044], [-10.436, 1.476, 1.044], [-2.087, 2.952, 3.131], [-14.611, 2.952, 3.131], [-10.436, 2.952, 3.131], [-6.262, 2.952, 3.131], [-4.174, 4.428, 3.131], [0.0, 4.428, 3.131], [-12.524, 4.428, 3.131], [-8.349, 4.428, 3.131], [0.0, 0.0, 5.218], [-12.524, 0.0, 5.218], [-8.349, 0.0, 5.218], [-4.174, 0.0, 5.218], [-2.087, 1.476, 5.218], [-14.611, 1.476, 5.218], [-10.436, 1.476, 5.218], [-6.262, 1.476, 5.218], [-8.364, 4.39, 7.258], [-2.083, 2.972, 7.263], [-6.26, 2.945, 7.295], [-4.174, 4.417, 7.31], [-10.468, 2.941, 7.312], [-16.678, 4.43, 7.319], [-12.549, 4.429, 7.322], [-14.612, 2.928, 7.334], [-8.36, 5.913, 9.278], [-2.086, 1.422, 9.306], [-16.643, 0.043, 9.365], [-6.268, 1.448, 9.37], [-4.206, 5.88, 9.393], [-12.589, 5.893, 9.401], [-10.484, 1.417, 9.404], [-14.605, 1.569, 9.556], [-8.284, 4.197, 11.144], [-2.076, 3.002, 11.253], [-0.038, 4.549, 11.487], [-12.494, 4.42, 11.501], [-10.427, 2.838, 11.515], [-4.227, 4.446, 11.535], [-6.16, 2.742, 11.6], [-14.673, 3.033, 11.755], [-8.5, 5.088, 13.4], [-5.298, 0.507, 13.429], [-2.655, 1.604, 13.442], [-12.12, 5.891, 13.527], [-0.358, 0.064, 13.601], [-3.116, 4.084, 13.976], [-10.543, 1.952, 13.958], [-15.233, 2.038, 14.183], [-6.899, 2.914, 14.364], [-9.871, 5.851, 15.436], [-7.044, 5.128, 15.629], [-10.87, 3.563, 15.656], [-16.255, 3.448, 15.773], [-2.459, 1.25, 15.756], [-13.661, 1.393, 15.788], [-15.425, 5.671, 15.792], [-7.96, 1.427, 15.787], [-1.459, 4.998, 15.864], [-5.311, 3.438, 15.87], [-4.293, 5.562, 15.87], [-12.684, 5.136, 15.924], [-8.818, 4.492, 17.259], [-1.395, 2.587, 17.35], [-9.766, 2.241, 17.331], [-12.558, 2.708, 17.351], [-4.211, 2.1, 17.39], [-6.044, 0.505, 17.413], [-11.459, 0.539, 17.407], [-14.386, 4.364, 17.478], [-0.319, 0.451, 17.457], [-3.132, 4.266, 17.504], [-15.322, 2.157, 17.564], [-7.026, 2.768, 17.542], [-9.737, 5.681, 19.137], [-15.296, 5.661, 19.261], [-4.177, 5.626, 19.137], [-6.966, 5.137, 19.198], [-12.519, 5.114, 19.11], [-1.386, 5.064, 19.144], [-7.981, 1.407, 19.215], [-13.496, 1.421, 19.181], [-2.372, 1.379, 19.183], [-10.722, 3.467, 19.149], [-16.306, 3.468, 19.263], [-5.189, 3.432, 19.188], [-8.76, 4.367, 20.895], [-14.29, 4.36, 20.962], [-3.202, 4.367, 20.914], [-11.549, 0.478, 20.902], [-0.413, 0.477, 20.927], [-5.958, 0.486, 20.926], [-12.533, 2.705, 20.919], [-1.424, 2.687, 20.928], [-6.982, 2.708, 20.92], [-9.771, 2.163, 20.904], [-15.324, 2.154, 20.951], [-4.194, 2.139, 20.906], [-9.725, 5.647, 22.645], [-15.289, 5.652, 22.698], [-4.156, 5.633, 22.68], [-6.942, 5.101, 22.665], [-12.501, 5.116, 22.679], [-1.372, 5.1, 22.681], [-7.952, 1.408, 22.66], [-13.509, 1.423, 22.677], [-2.384, 1.404, 22.684], [-10.73, 3.437, 22.677], [-16.292, 3.44, 22.69], [-5.164, 3.42, 22.666], [-8.762, 4.374, 24.415], [-14.325, 4.376, 24.447], [-3.158, 4.338, 24.403], [-11.522, 0.498, 24.421], [-0.405, 0.47, 24.449], [-5.987, 0.467, 24.42], [-12.546, 2.714, 24.428], [-1.4, 2.692, 24.429], [-6.99, 2.685, 24.422], [-9.758, 2.148, 24.43], [-15.332, 2.166, 24.458], [-4.194, 2.14, 24.416], [-9.738, 5.625, 26.197], [-15.296, 5.681, 26.216], [-4.161, 5.652, 26.095], [-6.951, 5.06, 26.209], [-12.527, 5.138, 26.148], [-1.38, 5.104, 26.24], [-7.936, 1.378, 26.165], [-13.54, 1.41, 26.133], [-2.358, 1.411, 26.173], [-10.751, 3.431, 26.16], [-16.278, 3.465, 26.21], [-5.176, 3.461, 26.096]]}, "structure_relaxed_in_r2scan": {"lattice_angstrom": [[0.0, 5.904, 0.0], [-16.698, 0.0, 0.0], [-7.675, -2.96, 45.196]], "species": ["Si", "Ir", "Ir", "Si", "Si", "Si", "Si", "Ir", "Ir", "Ir", "Ir", "Si", "Ir", "Ir", "Ir", "Si", "Ir", "Si", "Si", "Si", "Si", "Si", "Ir", "Ir", "P", "P", "In", "P", "In", "In", "P", "In", "In", "In", "In", "P", "In", "P", "P", "In", "P", "P", "P", "In", "In", "P", "In", "P", "In", "In", "P", "P", "In", "P", "In", "In", "P", "In", "In", "In", "In", "P", "P", "P", "P", "In", "In", "In", "In", "P", "P", "P", "P", "In", "In", "In", "In", "P", "P", "P", "P", "In", "In", "In", "In", "P", "P", "P", "P", "In", "In", "In", "In", "P", "P", "P", "P", "In", "In", "In", "In", "P", "P", "P", "P", "P", "In", "In", "P", "In", "P", "P", "In", "In", "P", "In", "P", "In", "In", "P", "P", "P", "In", "P", "P", "In", "P", "In", "In", "In", "In", "P", "In", "In", "In", "P", "P", "P", "Ir", "Ir", "Si", "Si", "Si", "Si", "Ir", "Si", "Ir", "Si", "Ir", "Ir", "Si", "Ir", "Ir", "Ir", "Ir", "Si", "Si", "Si", "Si", "Si", "Ir", "Ir", "Ir", "Ir", "Ir", "Ir", "Ir", "Ir", "Si", "Si", "Si", "Si", "Si", "Si", "Si", "Si", "Si", "Si", "Si", "Si", "Ir", "Ir", "Ir", "Ir", "Ir", "Ir", "Ir", "Ir", "Ir", "Ir", "Ir", "Ir", "Si", "Si", "Si", "Si", "Si", "Si", "Si", "Si", "Si", "Si", "Si", "Si", "Ir", "Ir", "Ir", "Ir", "Ir", "Ir", "Ir", "Ir", "Ir", "Ir", "Ir", "Ir", "Si", "Si", "Si", "Si", "Si", "Si"], "cartesian_positions_angstrom": [[-1.032, 1.263, -17.529], [-4.877, 5.757, -17.471], [-13.142, 5.085, -17.557], [-14.874, 3.432, -17.458], [-12.264, 1.412, -17.471], [-9.376, 3.517, -17.39], [-3.95, 3.495, -17.426], [-2.074, 5.035, -17.416], [-10.392, 5.685, -17.346], [-7.608, 5.168, -17.309], [-15.925, 5.552, -17.373], [-6.706, 1.503, -17.246], [-10.573, 2.194, -15.887], [-2.184, 2.62, -15.93], [-16.037, 2.022, -15.916], [-3.13, 0.463, -15.848], [-13.289, 2.751, -15.75], [-5.844, 4.359, -15.786], [-11.523, 4.382, -15.77], [-0.328, 4.2, -15.813], [-14.12, 0.515, -15.801], [-8.734, 0.614, -15.658], [-4.914, 2.18, -15.606], [-7.765, 2.879, -15.455], [-4.794, 5.875, -14.404], [-13.128, 5.021, -14.214], [-0.981, 1.202, -13.996], [-8.324, 4.96, -13.951], [-14.977, 3.009, -13.641], [-9.947, 3.007, -13.525], [-0.573, 4.611, -13.507], [-3.199, 3.481, -13.513], [-6.411, 2.13, -13.391], [-12.559, 0.091, -11.795], [-4.063, 5.68, -11.625], [-2.127, 1.501, -11.554], [-8.341, 5.817, -11.498], [-10.387, 1.502, -11.524], [-14.64, 1.593, -11.511], [-16.682, 0.059, -11.26], [-6.177, 1.246, -11.126], [-12.504, 4.529, -9.567], [-8.381, 4.373, -9.395], [-10.489, 2.941, -9.412], [-2.11, 2.923, -9.411], [-4.161, 4.409, -9.368], [-14.535, 2.991, -9.387], [-16.684, 4.372, -9.318], [-6.253, 2.974, -9.28], [-12.518, 5.878, -7.355], [-10.456, 1.481, -7.316], [-14.584, 1.484, -7.318], [-8.37, 5.899, -7.324], [-2.076, 1.471, -7.306], [-4.158, 5.903, -7.303], [-16.684, 0.017, -7.284], [-6.266, 1.444, -7.254], [-10.436, 2.952, -5.218], [-6.262, 2.952, -5.218], [-2.087, 2.952, -5.218], [-14.611, 2.952, -5.218], [-12.524, 4.428, -5.218], [-8.349, 4.428, -5.218], [-4.174, 4.428, -5.218], [0.0, 4.428, -5.218], [-8.349, 0.0, -3.131], [-4.174, 0.0, -3.131], [0.0, 0.0, -3.131], [-12.524, 0.0, -3.131], [-10.436, 1.476, -3.131], [-6.262, 1.476, -3.131], [-2.087, 1.476, -3.131], [-14.611, 1.476, -3.131], [-6.262, 2.952, -1.044], [-2.087, 2.952, -1.044], [-14.611, 2.952, -1.044], [-10.436, 2.952, -1.044], [-8.349, 4.428, -1.044], [-4.174, 4.428, -1.044], [0.0, 4.428, -1.044], [-12.524, 4.428, -1.044], [-4.174, 0.0, 1.044], [0.0, 0.0, 1.044], [-12.524, 0.0, 1.044], [-8.349, 0.0, 1.044], [-6.262, 1.476, 1.044], [-2.087, 1.476, 1.044], [-14.611, 1.476, 1.044], [-10.436, 1.476, 1.044], [-2.087, 2.952, 3.131], [-14.611, 2.952, 3.131], [-10.436, 2.952, 3.131], [-6.262, 2.952, 3.131], [-4.174, 4.428, 3.131], [0.0, 4.428, 3.131], [-12.524, 4.428, 3.131], [-8.349, 4.428, 3.131], [0.0, 0.0, 5.218], [-12.524, 0.0, 5.218], [-8.349, 0.0, 5.218], [-4.174, 0.0, 5.218], [-2.087, 1.476, 5.218], [-14.611, 1.476, 5.218], [-10.436, 1.476, 5.218], [-6.262, 1.476, 5.218], [-8.362, 4.398, 7.262], [-2.079, 2.968, 7.289], [-6.253, 2.95, 7.306], [-4.17, 4.424, 7.311], [-10.463, 2.942, 7.333], [-16.677, 4.437, 7.323], [-12.547, 4.435, 7.324], [-14.61, 2.925, 7.36], [-8.349, 5.915, 9.301], [-2.082, 1.422, 9.328], [-16.633, 0.037, 9.398], [-6.261, 1.455, 9.371], [-4.206, 5.875, 9.421], [-12.584, 5.89, 9.428], [-10.475, 1.421, 9.416], [-14.601, 1.578, 9.578], [-8.272, 4.194, 11.163], [-2.083, 3.009, 11.276], [-0.045, 4.553, 11.531], [-12.484, 4.453, 11.549], [-10.438, 2.86, 11.53], [-4.225, 4.448, 11.564], [-6.157, 2.714, 11.636], [-14.663, 3.044, 11.812], [-8.516, 5.069, 13.435], [-5.316, 0.563, 13.559], [-2.68, 1.68, 13.54], [-12.065, 5.948, 13.567], [-0.39, 0.06, 13.67], [-3.111, 4.174, 14.006], [-10.448, 2.008, 13.998], [-15.236, 2.066, 14.236], [-6.913, 2.92, 14.462], [-9.88, 5.832, 15.495], [-7.034, 5.124, 15.66], [-10.852, 3.568, 15.702], [-16.232, 3.447, 15.844], [-2.44, 1.245, 15.841], [-13.65, 1.426, 15.812], [-15.408, 5.685, 15.794], [-7.96, 1.397, 15.832], [-1.457, 4.969, 15.94], [-5.242, 3.415, 15.897], [-4.297, 5.569, 15.958], [-12.694, 5.141, 15.931], [-8.818, 4.447, 17.291], [-1.342, 2.593, 17.406], [-9.729, 2.213, 17.35], [-12.508, 2.729, 17.387], [-4.186, 2.077, 17.459], [-6.061, 0.531, 17.475], [-11.494, 0.561, 17.431], [-14.385, 4.355, 17.515], [-0.297, 0.466, 17.497], [-3.141, 4.214, 17.564], [-15.258, 2.12, 17.606], [-6.992, 2.792, 17.516], [-9.75, 5.694, 19.077], [-15.316, 5.672, 19.284], [-4.201, 5.632, 19.125], [-6.987, 5.131, 19.206], [-12.527, 5.088, 19.09], [-1.405, 5.03, 19.103], [-7.985, 1.41, 19.207], [-13.481, 1.381, 19.205], [-2.383, 1.334, 19.192], [-10.72, 3.487, 19.159], [-16.294, 3.486, 19.269], [-5.214, 3.465, 19.21], [-8.797, 4.366, 20.866], [-14.291, 4.312, 20.947], [-3.231, 4.344, 20.9], [-11.566, 0.482, 20.88], [-0.435, 0.505, 20.894], [-5.998, 0.514, 20.922], [-12.526, 2.716, 20.896], [-1.429, 2.706, 20.866], [-6.998, 2.727, 20.908], [-9.779, 2.141, 20.869], [-15.329, 2.139, 20.927], [-4.196, 2.103, 20.864], [-9.738, 5.657, 22.616], [-15.304, 5.669, 22.606], [-4.172, 5.659, 22.654], [-6.963, 5.095, 22.632], [-12.516, 5.095, 22.637], [-1.386, 5.081, 22.602], [-7.966, 1.395, 22.63], [-13.513, 1.39, 22.622], [-2.372, 1.387, 22.619], [-10.717, 3.453, 22.634], [-16.294, 3.465, 22.638], [-5.171, 3.456, 22.596], [-8.79, 4.341, 24.346], [-14.363, 4.372, 24.372], [-3.153, 4.304, 24.307], [-11.557, 0.53, 24.338], [-0.421, 0.473, 24.354], [-6.009, 0.502, 24.346], [-12.557, 2.735, 24.341], [-1.394, 2.701, 24.353], [-6.981, 2.72, 24.362], [-9.756, 2.115, 24.39], [-15.333, 2.136, 24.37], [-4.197, 2.139, 24.312], [-9.762, 5.639, 26.11], [-15.311, 5.691, 26.162], [-4.183, 5.675, 25.956], [-6.969, 5.03, 26.143], [-12.554, 5.137, 26.042], [-1.386, 5.08, 26.143], [-7.939, 1.338, 26.041], [-13.549, 1.415, 26.037], [-2.343, 1.368, 26.043], [-10.781, 3.479, 26.036], [-16.274, 3.48, 26.082], [-5.159, 3.484, 25.976]]}}, {"contact_face": "(100)", "contact_strains_percent": [2.6, -5.8], "area_angstrom2": 98.6, "formula": "In53Ir47P53Si40", "electron_barrier_eV": 0.35, "hole_barrier_eV": 0.99, "interface_energy_J_per_m2": 1.1, "k_mesh": [4, 2, 1], "largest_force_eV_per_angstrom": 0.08, "relaxation_settled": true, "thickest_mixed_layer_angstrom": 0.0, "contact_atoms": 87, "contact_atoms_over_3.6_angstrom_from_the_semiconductors": 57, "structure_from_the_learned_potential": {"lattice_angstrom": [[0.0, 5.904, 0.0], [-16.698, 0.0, 0.0], [1.497, 0.677, 39.826]], "species": ["Ir", "Ir", "Ir", "Ir", "Ir", "Ir", "Ir", "Ir", "Ir", "Ir", "Si", "Si", "Si", "Si", "Si", "Si", "Si", "Si", "Si", "Si", "Ir", "Ir", "Ir", "Ir", "Ir", "Ir", "Ir", "Ir", "Ir", "P", "In", "In", "In", "P", "P", "In", "P", "In", "P", "P", "In", "P", "P", "In", "In", "P", "In", "In", "P", "P", "P", "In", "In", "In", "P", "P", "P", "P", "In", "In", "In", "In", "In", "In", "In", "P", "P", "P", "P", "In", "In", "In", "In", "P", "P", "P", "P", "In", "In", "In", "In", "P", "P", "P", "P", "In", "In", "In", "In", "P", "P", "P", "P", "In", "In", "In", "In", "P", "P", "P", "P", "In", "In", "In", "In", "P", "P", "P", "P", "P", "In", "P", "In", "In", "P", "P", "In", "In", "In", "P", "P", "In", "P", "In", "P", "In", "P", "In", "P", "P", "P", "In", "In", "In", "P", "Ir", "Ir", "Ir", "Ir", "Ir", "Ir", "Ir", "Ir", "Si", "Si", "Si", "Si", "Si", "Si", "Si", "Si", "Si", "Si", "Ir", "Ir", "Ir", "Ir", "Ir", "Ir", "Ir", "Ir", "Ir", "Ir", "Si", "Si", "Si", "Si", "Si", "Si", "Si", "Si", "Si", "Si", "Ir", "Ir", "Ir", "Ir", "Ir", "Ir", "Ir", "Ir", "Ir", "Ir", "Si", "Si", "Si", "Si", "Si", "Si", "Si", "Si", "Si", "Si"], "cartesian_positions_angstrom": [[-9.059, 0.656, -18.253], [-12.404, 0.652, -18.182], [-14.012, 2.986, -18.153], [-15.625, 0.628, -18.116], [-0.682, 2.978, -18.124], [-10.68, 3.018, -18.228], [-4.055, 2.915, -18.094], [-7.532, 3.007, -18.175], [-2.494, 0.55, -18.02], [-5.685, 0.583, -18.055], [-12.304, 4.322, -17.189], [-5.804, 4.191, -17.118], [-15.646, 4.33, -17.148], [-2.363, 4.191, -17.036], [-9.184, 4.429, -17.136], [-10.7, 1.406, -16.574], [-7.369, 1.424, -16.443], [-0.731, 1.36, -16.408], [-13.874, 1.393, -16.181], [-4.114, 1.204, -16.103], [-12.084, 5.84, -15.449], [-13.913, 3.721, -15.426], [-15.791, 0.109, -15.389], [-4.146, 3.497, -15.371], [-9.003, 0.198, -15.424], [-0.35, 3.491, -15.33], [-2.208, 5.734, -15.225], [-7.911, 3.471, -15.316], [-6.08, 5.705, -15.24], [-4.138, 5.257, -13.936], [-2.262, 2.266, -13.874], [-5.994, 2.253, -13.855], [-10.099, 2.544, -13.915], [-12.272, 4.225, -13.823], [-0.45, 5.138, -13.746], [-15.236, 2.221, -13.7], [-7.786, 5.101, -13.725], [-12.468, 5.764, -11.712], [-10.394, 1.434, -11.572], [-14.606, 1.34, -11.441], [-4.151, 0.068, -11.417], [-2.087, 1.57, -11.414], [-6.201, 1.58, -11.41], [-8.26, 0.062, -11.346], [-0.081, 5.882, -11.312], [-12.5, 4.434, -9.478], [-10.458, 2.906, -9.474], [-14.549, 2.921, -9.426], [-4.159, 4.475, -9.366], [-8.365, 4.405, -9.361], [0.025, 4.361, -9.317], [-6.24, 3.024, -9.332], [-2.104, 2.988, -9.322], [-12.506, 5.872, -7.337], [-10.447, 1.488, -7.334], [-14.577, 1.475, -7.316], [-6.27, 1.479, -7.304], [-2.073, 1.464, -7.29], [-8.374, 5.916, -7.288], [-16.663, 5.918, -7.28], [-4.176, 0.032, -7.267], [-10.436, 2.952, -5.218], [-6.262, 2.952, -5.218], [-2.087, 2.952, -5.218], [-14.611, 2.952, -5.218], [-12.524, 4.428, -5.218], [-8.349, 4.428, -5.218], [-4.174, 4.428, -5.218], [0.0, 4.428, -5.218], [-8.349, 0.0, -3.131], [-4.174, 0.0, -3.131], [0.0, 0.0, -3.131], [-12.524, 0.0, -3.131], [-10.436, 1.476, -3.131], [-6.262, 1.476, -3.131], [-2.087, 1.476, -3.131], [-14.611, 1.476, -3.131], [-6.262, 2.952, -1.044], [-2.087, 2.952, -1.044], [-14.611, 2.952, -1.044], [-10.436, 2.952, -1.044], [-8.349, 4.428, -1.044], [-4.174, 4.428, -1.044], [0.0, 4.428, -1.044], [-12.524, 4.428, -1.044], [-4.174, 0.0, 1.044], [0.0, 0.0, 1.044], [-12.524, 0.0, 1.044], [-8.349, 0.0, 1.044], [-6.262, 1.476, 1.044], [-2.087, 1.476, 1.044], [-14.611, 1.476, 1.044], [-10.436, 1.476, 1.044], [-2.087, 2.952, 3.131], [-14.611, 2.952, 3.131], [-10.436, 2.952, 3.131], [-6.262, 2.952, 3.131], [-4.174, 4.428, 3.131], [0.0, 4.428, 3.131], [-12.524, 4.428, 3.131], [-8.349, 4.428, 3.131], [0.0, 0.0, 5.218], [-12.524, 0.0, 5.218], [-8.349, 0.0, 5.218], [-4.174, 0.0, 5.218], [-2.087, 1.476, 5.218], [-14.611, 1.476, 5.218], [-10.436, 1.476, 5.218], [-6.262, 1.476, 5.218], [-4.201, 4.384, 7.258], [-2.124, 2.954, 7.277], [-0.024, 4.38, 7.281], [-10.427, 2.973, 7.301], [-6.287, 2.94, 7.298], [-8.34, 4.424, 7.295], [-12.52, 4.455, 7.335], [-14.61, 2.943, 7.361], [-0.136, 5.872, 9.314], [-4.225, 5.81, 9.327], [-2.197, 1.466, 9.333], [-6.234, 1.464, 9.372], [-8.305, 5.856, 9.396], [-10.335, 1.56, 9.398], [-12.455, 0.059, 9.453], [-14.716, 1.467, 9.519], [-13.991, 4.259, 11.21], [-11.11, 5.077, 11.735], [-9.525, 2.493, 11.715], [-0.678, 4.891, 11.744], [-4.262, 4.876, 11.774], [-8.008, 4.825, 11.794], [-2.445, 1.974, 11.796], [-6.031, 1.93, 11.875], [-15.443, 1.663, 12.078], [-12.804, 1.984, 12.673], [-6.123, 4.312, 13.185], [-2.467, 4.236, 13.203], [-15.777, 4.156, 13.324], [-8.0, 0.636, 13.323], [-10.922, 0.772, 13.401], [-4.19, 0.598, 13.369], [-0.76, 0.565, 13.4], [-12.373, 4.27, 13.466], [-4.279, 2.911, 14.156], [-0.792, 2.818, 14.275], [-7.698, 2.874, 14.296], [-14.111, 2.816, 14.393], [-10.794, 2.941, 14.482], [-5.987, 5.938, 14.955], [-15.832, 5.815, 15.076], [-9.307, 5.777, 15.116], [-2.506, 5.92, 15.086], [-12.592, 5.907, 15.193], [-2.518, 3.687, 16.01], [-5.91, 3.695, 15.997], [-9.183, 3.626, 16.063], [-15.885, 3.655, 16.135], [-14.308, 1.285, 16.162], [-4.25, 1.329, 16.073], [-7.593, 1.294, 16.106], [-0.794, 1.297, 16.166], [-12.646, 3.647, 16.195], [-10.885, 1.295, 16.207], [-4.213, 5.016, 16.992], [-7.52, 5.017, 17.079], [-10.91, 4.962, 17.099], [-14.283, 5.015, 17.188], [-0.873, 4.992, 17.106], [-2.55, 2.041, 17.822], [-5.828, 2.062, 17.821], [-9.199, 2.009, 17.929], [-12.613, 2.025, 17.96], [-15.958, 2.035, 17.997], [-2.578, 4.199, 18.863], [-5.767, 4.225, 18.841], [-9.235, 4.259, 18.817], [-12.573, 4.234, 18.911], [-15.981, 4.227, 18.957], [-4.186, 0.688, 18.899], [-7.457, 0.714, 18.861], [-10.916, 0.706, 18.903], [-14.276, 0.706, 18.968], [-0.962, 0.692, 18.972], [-4.204, 2.849, 19.942], [-7.519, 2.951, 19.742], [-10.882, 2.914, 19.839], [-14.246, 2.928, 19.905], [-0.931, 2.866, 19.967], [-2.58, 5.744, 20.733], [-5.858, 5.864, 20.677], [-9.228, 5.895, 20.595], [-12.536, 5.832, 20.689], [-15.916, 5.92, 20.795]]}, "structure_relaxed_in_r2scan": {"lattice_angstrom": [[0.0, 5.904, 0.0], [-16.698, 0.0, 0.0], [1.509, 0.627, 39.889]], "species": ["Ir", "Ir", "Ir", "Ir", "Ir", "Ir", "Ir", "Ir", "Ir", "Ir", "Si", "Si", "Si", "Si", "Si", "Si", "Si", "Si", "Si", "Si", "Ir", "Ir", "Ir", "Ir", "Ir", "Ir", "Ir", "Ir", "Ir", "P", "In", "In", "In", "P", "P", "In", "P", "In", "P", "P", "In", "P", "P", "In", "In", "P", "In", "In", "P", "P", "P", "In", "In", "In", "P", "P", "P", "P", "In", "In", "In", "In", "In", "In", "In", "P", "P", "P", "P", "In", "In", "In", "In", "P", "P", "P", "P", "In", "In", "In", "In", "P", "P", "P", "P", "In", "In", "In", "In", "P", "P", "P", "P", "In", "In", "In", "In", "P", "P", "P", "P", "In", "In", "In", "In", "P", "P", "P", "P", "P", "In", "P", "In", "In", "P", "P", "In", "In", "In", "P", "P", "In", "P", "In", "P", "In", "P", "In", "P", "P", "P", "In", "In", "In", "P", "Ir", "Ir", "Ir", "Ir", "Ir", "Ir", "Ir", "Ir", "Si", "Si", "Si", "Si", "Si", "Si", "Si", "Si", "Si", "Si", "Ir", "Ir", "Ir", "Ir", "Ir", "Ir", "Ir", "Ir", "Ir", "Ir", "Si", "Si", "Si", "Si", "Si", "Si", "Si", "Si", "Si", "Si", "Ir", "Ir", "Ir", "Ir", "Ir", "Ir", "Ir", "Ir", "Ir", "Ir", "Si", "Si", "Si", "Si", "Si", "Si", "Si", "Si", "Si", "Si"], "cartesian_positions_angstrom": [[-9.025, 0.672, -18.282], [-12.466, 0.715, -18.233], [-14.051, 3.081, -18.21], [-15.598, 0.712, -18.134], [-0.638, 3.047, -18.146], [-10.683, 3.063, -18.267], [-4.104, 2.957, -18.139], [-7.506, 3.022, -18.202], [-2.543, 0.603, -18.047], [-5.699, 0.612, -18.051], [-12.319, 4.409, -17.272], [-5.814, 4.264, -17.141], [-15.636, 4.441, -17.153], [-2.388, 4.247, -17.147], [-9.163, 4.462, -17.187], [-10.711, 1.408, -16.645], [-7.362, 1.436, -16.453], [-0.811, 1.364, -16.526], [-13.931, 1.448, -16.307], [-4.106, 1.252, -16.197], [-12.162, 5.916, -15.494], [-13.931, 3.741, -15.484], [-15.883, 0.249, -15.381], [-4.146, 3.501, -15.404], [-9.025, 0.244, -15.44], [-0.197, 3.404, -15.33], [-2.131, 5.661, -15.227], [-8.004, 3.452, -15.341], [-6.148, 5.676, -15.211], [-4.141, 5.292, -13.999], [-2.278, 2.265, -13.953], [-5.988, 2.256, -13.916], [-10.217, 2.546, -13.938], [-12.302, 4.302, -13.825], [-0.406, 5.048, -13.736], [-15.077, 2.25, -13.64], [-7.853, 5.058, -13.726], [-12.465, 5.73, -11.665], [-10.427, 1.434, -11.577], [-14.601, 1.314, -11.388], [-4.158, 0.07, -11.451], [-2.092, 1.576, -11.471], [-6.218, 1.578, -11.458], [-8.278, 0.075, -11.367], [-0.102, 5.893, -11.325], [-12.502, 4.418, -9.437], [-10.457, 2.894, -9.471], [-14.562, 2.928, -9.396], [-4.164, 4.473, -9.393], [-8.371, 4.409, -9.382], [0.01, 4.366, -9.331], [-6.246, 3.017, -9.374], [-2.113, 2.977, -9.359], [-12.504, 5.881, -7.328], [-10.437, 1.483, -7.325], [-14.59, 1.466, -7.3], [-6.27, 1.489, -7.317], [-2.084, 1.471, -7.3], [-8.362, 5.905, -7.304], [-16.681, 5.91, -7.292], [-4.182, 0.023, -7.29], [-10.436, 2.952, -5.218], [-6.262, 2.952, -5.218], [-2.087, 2.952, -5.218], [-14.611, 2.952, -5.218], [-12.524, 4.428, -5.218], [-8.349, 4.428, -5.218], [-4.174, 4.428, -5.218], [0.0, 4.428, -5.218], [-8.349, 0.0, -3.131], [-4.174, 0.0, -3.131], [0.0, 0.0, -3.131], [-12.524, 0.0, -3.131], [-10.436, 1.476, -3.131], [-6.262, 1.476, -3.131], [-2.087, 1.476, -3.131], [-14.611, 1.476, -3.131], [-6.262, 2.952, -1.044], [-2.087, 2.952, -1.044], [-14.611, 2.952, -1.044], [-10.436, 2.952, -1.044], [-8.349, 4.428, -1.044], [-4.174, 4.428, -1.044], [0.0, 4.428, -1.044], [-12.524, 4.428, -1.044], [-4.174, 0.0, 1.044], [0.0, 0.0, 1.044], [-12.524, 0.0, 1.044], [-8.349, 0.0, 1.044], [-6.262, 1.476, 1.044], [-2.087, 1.476, 1.044], [-14.611, 1.476, 1.044], [-10.436, 1.476, 1.044], [-2.087, 2.952, 3.131], [-14.611, 2.952, 3.131], [-10.436, 2.952, 3.131], [-6.262, 2.952, 3.131], [-4.174, 4.428, 3.131], [0.0, 4.428, 3.131], [-12.524, 4.428, 3.131], [-8.349, 4.428, 3.131], [0.0, 0.0, 5.218], [-12.524, 0.0, 5.218], [-8.349, 0.0, 5.218], [-4.174, 0.0, 5.218], [-2.087, 1.476, 5.218], [-14.611, 1.476, 5.218], [-10.436, 1.476, 5.218], [-6.262, 1.476, 5.218], [-4.199, 4.381, 7.255], [-2.127, 2.942, 7.287], [-0.022, 4.362, 7.261], [-10.422, 2.996, 7.289], [-6.28, 2.932, 7.307], [-8.328, 4.43, 7.289], [-12.521, 4.474, 7.356], [-14.601, 2.937, 7.361], [-0.13, 5.859, 9.282], [-4.216, 5.782, 9.347], [-2.186, 1.438, 9.325], [-6.231, 1.44, 9.369], [-8.306, 5.851, 9.398], [-10.305, 1.594, 9.388], [-12.43, 0.117, 9.461], [-14.715, 1.446, 9.5], [-13.927, 4.188, 11.234], [-11.123, 5.093, 11.729], [-9.608, 2.541, 11.735], [-0.637, 4.909, 11.71], [-4.252, 4.824, 11.794], [-8.021, 4.783, 11.762], [-2.426, 1.999, 11.792], [-6.004, 1.954, 11.862], [-15.416, 1.669, 12.084], [-12.772, 2.034, 12.653], [-6.145, 4.316, 13.152], [-2.401, 4.269, 13.162], [-15.81, 4.159, 13.322], [-7.966, 0.603, 13.353], [-10.908, 0.785, 13.407], [-4.187, 0.626, 13.349], [-0.737, 0.565, 13.429], [-12.33, 4.296, 13.516], [-4.254, 2.926, 14.15], [-0.816, 2.789, 14.293], [-7.659, 2.845, 14.301], [-14.117, 2.854, 14.419], [-10.783, 2.95, 14.54], [-5.956, 5.899, 14.968], [-15.851, 5.807, 15.121], [-9.306, 5.79, 15.148], [-2.512, 5.874, 15.061], [-12.574, 5.881, 15.286], [-2.512, 3.665, 15.985], [-5.9, 3.673, 15.971], [-9.135, 3.627, 16.045], [-15.944, 3.656, 16.143], [-14.323, 1.285, 16.17], [-4.22, 1.327, 16.064], [-7.569, 1.28, 16.099], [-0.838, 1.291, 16.197], [-12.631, 3.629, 16.217], [-10.859, 1.287, 16.223], [-4.206, 5.031, 16.981], [-7.488, 5.025, 17.076], [-10.879, 4.945, 17.147], [-14.304, 4.999, 17.189], [-0.908, 5.004, 17.137], [-2.565, 2.072, 17.814], [-5.801, 2.074, 17.809], [-9.154, 2.026, 17.94], [-12.611, 2.013, 17.992], [-16.016, 2.066, 18.013], [-2.646, 4.204, 18.847], [-5.718, 4.237, 18.83], [-9.151, 4.257, 18.842], [-12.6, 4.245, 18.915], [-16.017, 4.243, 18.985], [-4.151, 0.69, 18.935], [-7.391, 0.7, 18.87], [-10.865, 0.708, 18.917], [-14.344, 0.712, 18.971], [-1.041, 0.679, 19.021], [-4.222, 2.815, 19.999], [-7.475, 2.905, 19.785], [-10.878, 2.932, 19.838], [-14.256, 2.92, 19.907], [-0.959, 2.875, 20.006], [-2.609, 5.704, 20.757], [-5.853, 5.813, 20.707], [-9.221, 5.908, 20.635], [-12.555, 5.848, 20.647], [-15.906, 5.926, 20.83]]}}, {"contact_face": "(110)", "contact_strains_percent": [-2.6, -5.8], "area_angstrom2": 73.9, "formula": "In41Ir30P43Si32", "electron_barrier_eV": 0.52, "hole_barrier_eV": 0.81, "interface_energy_J_per_m2": 1.06, "rough_electron_barriers_at_the_semiconductors_upper_and_lower_faces_from_the_field_in_its_middle_eV": [0.61, 0.43], "k_mesh": [4, 2, 1], "largest_force_eV_per_angstrom": 0.031, "relaxation_settled": true, "thickest_mixed_layer_angstrom": 0.4, "contact_atoms": 62, "contact_atoms_over_3.6_angstrom_from_the_semiconductors": 35, "structure_from_the_learned_potential": {"lattice_angstrom": [[0.0, 5.904, 0.0], [-12.523, 0.0, 0.0], [-2.069, 0.197, 40.723]], "species": ["Si", "Si", "Ir", "Ir", "Ir", "Ir", "Si", "Si", "Si", "Si", "Ir", "Ir", "Ir", "Ir", "Si", "Si", "P", "Si", "Si", "In", "P", "In", "P", "In", "P", "P", "In", "In", "P", "In", "P", "P", "In", "P", "In", "In", "P", "P", "P", "In", "In", "P", "In", "In", "In", "In", "P", "P", "P", "In", "In", "In", "P", "P", "P", "In", "In", "In", "P", "P", "P", "In", "In", "In", "P", "P", "P", "In", "In", "In", "P", "P", "P", "In", "In", "In", "P", "P", "P", "In", "P", "P", "In", "In", "P", "P", "In", "In", "P", "P", "In", "In", "P", "P", "In", "In", "P", "P", "In", "In", "P", "P", "Ir", "Ir", "Si", "Si", "Si", "Si", "Ir", "Ir", "Ir", "Ir", "Si", "Si", "Si", "Si", "Ir", "Ir", "Ir", "Ir", "Si", "Si", "Si", "Si", "Ir", "Ir", "Ir", "Ir", "Si", "Si", "Si", "Si", "Ir", "Ir", "Ir", "Ir", "Si", "Si", "Si", "Si", "Ir", "Ir", "Ir", "Ir", "Si", "Si"], "cartesian_positions_angstrom": [[-2.975, 5.734, -17.876], [-9.179, 5.641, -17.895], [-3.772, 2.083, -17.415], [-9.941, 2.003, -17.352], [-0.626, 5.037, -17.345], [-6.893, 5.105, -17.284], [-7.647, 2.916, -17.182], [-1.427, 2.802, -16.894], [-11.414, 3.682, -16.531], [-5.146, 3.731, -16.483], [-6.112, 1.584, -15.872], [-12.24, 1.51, -15.785], [-2.933, 4.512, -15.759], [-9.236, 4.188, -15.617], [-10.178, 0.404, -15.522], [-3.76, 0.875, -15.406], [-8.426, 1.907, -15.258], [-0.869, 5.556, -15.009], [-6.284, 5.443, -14.848], [-1.891, 2.319, -13.996], [-4.368, 4.551, -13.86], [-10.911, 2.885, -13.773], [-7.934, 4.57, -13.647], [-6.096, 2.656, -13.42], [-0.402, 4.36, -13.205], [-10.441, 1.548, -11.577], [-4.076, 5.82, -11.538], [-8.372, 0.054, -11.528], [-2.11, 1.502, -11.503], [-0.018, 0.087, -11.306], [-6.192, 1.356, -11.304], [-8.351, 4.448, -9.44], [-10.417, 2.955, -9.426], [-4.159, 4.416, -9.402], [-2.082, 2.957, -9.406], [-6.256, 2.979, -9.345], [-12.502, 4.418, -9.318], [-10.424, 1.486, -7.327], [-2.079, 1.48, -7.314], [-8.354, 5.895, -7.313], [-4.165, 5.91, -7.309], [-6.265, 1.469, -7.293], [0.01, 5.922, -7.267], [-10.436, 2.952, -5.218], [-6.262, 2.952, -5.218], [-2.087, 2.952, -5.218], [0.0, 4.428, -5.218], [-8.349, 4.428, -5.218], [-4.174, 4.428, -5.218], [-8.349, 0.0, -3.131], [-4.174, 0.0, -3.131], [0.0, 0.0, -3.131], [-10.436, 1.476, -3.131], [-6.262, 1.476, -3.131], [-2.087, 1.476, -3.131], [-6.262, 2.952, -1.044], [-2.087, 2.952, -1.044], [-10.436, 2.952, -1.044], [-8.349, 4.428, -1.044], [-4.174, 4.428, -1.044], [0.0, 4.428, -1.044], [-4.174, 0.0, 1.044], [0.0, 0.0, 1.044], [-8.349, 0.0, 1.044], [-6.262, 1.476, 1.044], [-2.087, 1.476, 1.044], [-10.436, 1.476, 1.044], [-2.087, 2.952, 3.131], [-10.436, 2.952, 3.131], [-6.262, 2.952, 3.131], [-4.174, 4.428, 3.131], [0.0, 4.428, 3.131], [-8.349, 4.428, 3.131], [0.0, 0.0, 5.218], [-8.349, 0.0, 5.218], [-4.174, 0.0, 5.218], [-2.087, 1.476, 5.218], [-10.436, 1.476, 5.218], [-6.262, 1.476, 5.218], [-2.097, 2.982, 7.264], [-4.202, 4.405, 7.268], [-12.494, 4.405, 7.277], [-6.312, 2.954, 7.307], [-10.398, 2.923, 7.35], [-8.368, 4.466, 7.37], [-2.115, 1.438, 9.283], [-12.49, 0.081, 9.277], [-4.23, 5.88, 9.341], [-6.301, 1.431, 9.356], [-10.414, 1.531, 9.521], [-8.37, 5.851, 9.568], [-2.093, 3.018, 11.259], [-4.263, 4.306, 11.345], [-0.045, 4.515, 11.325], [-6.35, 2.759, 11.528], [-10.464, 3.01, 11.674], [-8.279, 4.394, 11.723], [-2.414, 1.622, 13.377], [-0.283, 0.028, 13.404], [-4.235, 5.678, 13.463], [-6.463, 1.003, 13.476], [-10.062, 0.324, 13.899], [-8.036, 5.254, 13.927], [-11.021, 2.281, 14.22], [-8.863, 3.037, 14.75], [-2.555, 3.211, 14.957], [-0.118, 3.892, 15.207], [-6.399, 3.984, 15.251], [-7.139, 1.662, 15.615], [-10.296, 4.734, 15.592], [-0.89, 1.62, 15.61], [-4.091, 4.606, 15.89], [-4.9, 0.954, 16.33], [-11.15, 1.032, 16.356], [-2.332, 0.036, 16.701], [-8.632, 0.045, 16.77], [-12.526, 5.178, 17.188], [-3.146, 2.233, 17.212], [-6.336, 5.227, 17.315], [-9.381, 2.307, 17.231], [-0.783, 2.918, 17.712], [-7.057, 2.97, 17.744], [-10.862, 3.901, 18.252], [-4.6, 3.898, 18.287], [-8.531, 4.643, 18.783], [-2.269, 4.617, 18.676], [-11.624, 1.66, 18.801], [-5.356, 1.682, 18.796], [-9.3, 0.964, 19.261], [-3.043, 0.925, 19.264], [-0.597, -0.005, 19.759], [-6.822, 0.038, 19.776], [-10.782, 5.199, 20.253], [-4.477, 5.201, 20.299], [-1.367, 2.231, 20.272], [-7.598, 2.258, 20.272], [-11.554, 2.989, 20.78], [-5.262, 2.983, 20.807], [-9.036, 3.955, 21.217], [-2.793, 3.892, 21.289], [-6.74, 4.641, 21.795], [-0.47, 4.591, 21.802], [-9.864, 1.665, 21.724], [-3.581, 1.682, 21.848], [-7.515, 0.974, 22.279], [-1.227, 0.957, 22.297]]}, "structure_relaxed_in_r2scan": {"lattice_angstrom": [[0.0, 5.904, 0.0], [-12.523, 0.0, 0.0], [-2.185, 0.248, 40.69]], "species": ["Si", "Si", "Ir", "Ir", "Ir", "Ir", "Si", "Si", "Si", "Si", "Ir", "Ir", "Ir", "Ir", "Si", "Si", "P", "Si", "Si", "In", "P", "In", "P", "In", "P", "P", "In", "In", "P", "In", "P", "P", "In", "P", "In", "In", "P", "P", "P", "In", "In", "P", "In", "In", "In", "In", "P", "P", "P", "In", "In", "In", "P", "P", "P", "In", "In", "In", "P", "P", "P", "In", "In", "In", "P", "P", "P", "In", "In", "In", "P", "P", "P", "In", "In", "In", "P", "P", "P", "In", "P", "P", "In", "In", "P", "P", "In", "In", "P", "P", "In", "In", "P", "P", "In", "In", "P", "P", "In", "In", "P", "P", "Ir", "Ir", "Si", "Si", "Si", "Si", "Ir", "Ir", "Ir", "Ir", "Si", "Si", "Si", "Si", "Ir", "Ir", "Ir", "Ir", "Si", "Si", "Si", "Si", "Ir", "Ir", "Ir", "Ir", "Si", "Si", "Si", "Si", "Ir", "Ir", "Ir", "Ir", "Si", "Si", "Si", "Si", "Ir", "Ir", "Ir", "Ir", "Si", "Si"], "cartesian_positions_angstrom": [[-2.96, 5.74, -17.889], [-9.177, 5.623, -17.873], [-3.741, 2.056, -17.409], [-9.923, 1.978, -17.353], [-0.621, 5.006, -17.373], [-6.888, 5.065, -17.289], [-7.637, 2.884, -17.164], [-1.419, 2.788, -16.93], [-11.427, 3.647, -16.541], [-5.161, 3.664, -16.479], [-6.129, 1.543, -15.857], [-12.248, 1.479, -15.81], [-2.94, 4.496, -15.801], [-9.245, 4.165, -15.639], [-10.203, 0.373, -15.47], [-3.772, 0.885, -15.34], [-8.463, 1.884, -15.27], [-0.903, 5.55, -15.034], [-6.316, 5.395, -14.844], [-1.948, 2.292, -13.978], [-4.357, 4.569, -13.881], [-10.998, 2.908, -13.806], [-7.931, 4.497, -13.629], [-6.047, 2.621, -13.428], [-0.494, 4.378, -13.207], [-10.463, 1.558, -11.616], [-4.064, 5.824, -11.547], [-8.389, 0.045, -11.552], [-2.108, 1.515, -11.474], [-0.032, 0.097, -11.3], [-6.197, 1.333, -11.312], [-8.361, 4.443, -9.453], [-10.423, 2.941, -9.434], [-4.169, 4.414, -9.41], [-2.088, 2.967, -9.386], [-6.263, 2.97, -9.361], [-12.502, 4.417, -9.324], [-10.423, 1.484, -7.325], [-2.082, 1.475, -7.306], [-8.355, 5.887, -7.324], [-4.172, 5.909, -7.319], [-6.271, 1.472, -7.294], [0.013, 5.918, -7.274], [-10.436, 2.952, -5.218], [-6.262, 2.952, -5.218], [-2.087, 2.952, -5.218], [0.0, 4.428, -5.218], [-8.349, 4.428, -5.218], [-4.174, 4.428, -5.218], [-8.349, 0.0, -3.131], [-4.174, 0.0, -3.131], [0.0, 0.0, -3.131], [-10.436, 1.476, -3.131], [-6.262, 1.476, -3.131], [-2.087, 1.476, -3.131], [-6.262, 2.952, -1.044], [-2.087, 2.952, -1.044], [-10.436, 2.952, -1.044], [-8.349, 4.428, -1.044], [-4.174, 4.428, -1.044], [0.0, 4.428, -1.044], [-4.174, 0.0, 1.044], [0.0, 0.0, 1.044], [-8.349, 0.0, 1.044], [-6.262, 1.476, 1.044], [-2.087, 1.476, 1.044], [-10.436, 1.476, 1.044], [-2.087, 2.952, 3.131], [-10.436, 2.952, 3.131], [-6.262, 2.952, 3.131], [-4.174, 4.428, 3.131], [0.0, 4.428, 3.131], [-8.349, 4.428, 3.131], [0.0, 0.0, 5.218], [-8.349, 0.0, 5.218], [-4.174, 0.0, 5.218], [-2.087, 1.476, 5.218], [-10.436, 1.476, 5.218], [-6.262, 1.476, 5.218], [-2.086, 2.978, 7.271], [-4.187, 4.413, 7.276], [-12.486, 4.404, 7.273], [-6.293, 2.96, 7.302], [-10.385, 2.926, 7.351], [-8.354, 4.467, 7.375], [-2.089, 1.445, 9.3], [-12.466, 0.075, 9.271], [-4.2, 5.884, 9.355], [-6.278, 1.436, 9.351], [-10.392, 1.534, 9.526], [-8.348, 5.861, 9.568], [-2.034, 3.04, 11.264], [-4.226, 4.31, 11.362], [0.005, 4.542, 11.341], [-6.318, 2.785, 11.497], [-10.435, 2.99, 11.705], [-8.264, 4.406, 11.731], [-2.419, 1.629, 13.371], [-0.307, 0.031, 13.454], [-4.226, 5.66, 13.493], [-6.436, 1.048, 13.456], [-10.076, 0.25, 13.962], [-8.003, 5.287, 13.936], [-10.943, 2.256, 14.261], [-8.81, 3.074, 14.713], [-2.63, 3.12, 15.0], [-0.04, 3.914, 15.211], [-6.373, 4.03, 15.312], [-7.069, 1.719, 15.605], [-10.207, 4.71, 15.699], [-0.857, 1.694, 15.661], [-4.037, 4.639, 15.948], [-4.876, 0.988, 16.335], [-11.11, 0.985, 16.362], [-2.297, 0.103, 16.748], [-8.563, 0.124, 16.776], [-12.543, 5.208, 17.19], [-3.148, 2.258, 17.243], [-6.298, 5.262, 17.33], [-9.377, 2.332, 17.191], [-0.786, 2.986, 17.73], [-7.063, 3.009, 17.761], [-10.87, 3.9, 18.254], [-4.627, 3.889, 18.334], [-8.556, 4.657, 18.729], [-2.31, 4.616, 18.665], [-11.639, 1.67, 18.766], [-5.401, 1.68, 18.793], [-9.327, 0.972, 19.237], [-3.09, 0.917, 19.275], [-0.624, 0.026, 19.729], [-6.887, 0.049, 19.802], [-10.817, 5.216, 20.233], [-4.528, 5.214, 20.312], [-1.406, 2.255, 20.237], [-7.656, 2.275, 20.279], [-11.597, 2.998, 20.751], [-5.329, 2.995, 20.804], [-9.103, 3.942, 21.196], [-2.861, 3.87, 21.262], [-6.806, 4.639, 21.809], [-0.542, 4.608, 21.749], [-9.922, 1.675, 21.738], [-3.636, 1.672, 21.82], [-7.591, 0.959, 22.261], [-1.305, 0.947, 22.24]]}}, {"contact_face": "(010)", "contact_strains_percent": [6.5, -0.1], "area_angstrom2": 73.9, "formula": "In39Ir42P39Si39", "electron_barrier_eV": 0.3, "hole_barrier_eV": 1.04, "interface_energy_J_per_m2": 1.19, "rough_electron_barriers_at_the_semiconductors_upper_and_lower_faces_from_the_field_in_its_middle_eV": [0.09, 0.51], "k_mesh": [4, 2, 1], "largest_force_eV_per_angstrom": 0.073, "relaxation_settled": true, "thickest_mixed_layer_angstrom": 0.0, "contact_atoms": 81, "contact_atoms_over_3.6_angstrom_from_the_semiconductors": 55, "structure_from_the_learned_potential": {"lattice_angstrom": [[0.0, 5.904, 0.0], [-12.523, 0.0, 0.0], [3.447, -1.307, 42.724]], "species": ["Si", "Si", "Si", "Si", "Ir", "Ir", "Ir", "Ir", "Ir", "Si", "Ir", "Si", "Ir", "Si", "Si", "Ir", "Ir", "Si", "Ir", "Ir", "Si", "Si", "Si", "Ir", "Ir", "Ir", "P", "P", "In", "P", "In", "In", "In", "In", "P", "P", "In", "P", "P", "P", "In", "In", "P", "In", "In", "In", "In", "P", "P", "P", "In", "In", "In", "P", "P", "P", "In", "In", "In", "P", "P", "P", "In", "In", "In", "P", "P", "P", "In", "In", "In", "P", "P", "P", "In", "In", "In", "P", "P", "P", "P", "In", "P", "In", "In", "P", "In", "In", "P", "P", "P", "In", "P", "P", "In", "In", "In", "P", "In", "In", "P", "P", "P", "In", "Si", "Ir", "Si", "Ir", "Ir", "Ir", "Si", "Si", "Ir", "Si", "Ir", "Si", "Ir", "Si", "Ir", "Ir", "Ir", "Ir", "Si", "Si", "Ir", "Si", "Si", "Si", "Si", "Ir", "Ir", "Ir", "Ir", "Si", "Si", "Si", "Si", "Ir", "Ir", "Ir", "Ir", "Si", "Si", "Si", "Si", "Ir", "Ir", "Ir", "Ir", "Si", "Si", "Si", "Si", "Ir", "Ir", "Ir", "Ir", "Si", "Si"], "cartesian_positions_angstrom": [[-7.695, 1.056, -16.77], [-10.154, 4.006, -16.746], [-1.497, 1.048, -16.75], [-3.884, 4.041, -16.715], [-6.076, 5.102, -16.827], [-11.824, 2.155, -16.796], [-5.537, 2.132, -16.805], [-12.36, 5.098, -16.778], [-3.083, 2.141, -15.325], [-10.795, 0.293, -15.251], [-9.236, 2.153, -15.272], [-0.828, 3.284, -15.217], [-8.554, 5.078, -15.241], [-6.984, 3.278, -15.222], [-4.717, 0.194, -15.072], [-2.404, 5.136, -15.088], [-11.741, 2.118, -13.86], [-1.453, 1.072, -13.769], [-12.254, 5.147, -13.787], [-5.598, 2.087, -13.787], [-7.763, 0.968, -13.739], [-10.085, 3.985, -13.632], [-3.976, 3.888, -13.575], [-6.225, 4.982, -13.265], [-1.852, 3.26, -12.951], [-9.311, 2.119, -12.315], [-11.241, 0.802, -12.074], [-7.007, 2.974, -12.082], [-4.447, 0.087, -11.538], [-2.296, 1.505, -11.423], [-8.148, 5.753, -11.29], [-0.816, 5.184, -11.281], [-10.262, 2.831, -9.807], [-6.266, 3.079, -9.482], [-4.144, 4.49, -9.41], [-12.458, 4.163, -9.198], [-2.137, 2.862, -9.208], [-8.367, 4.497, -9.173], [-10.436, 1.581, -7.436], [-6.251, 1.539, -7.389], [-12.43, 5.889, -7.314], [-4.228, 5.887, -7.29], [-2.091, 1.347, -7.204], [-8.38, 0.137, -7.192], [-10.436, 2.952, -5.218], [-6.262, 2.952, -5.218], [-2.087, 2.952, -5.218], [0.0, 4.428, -5.218], [-8.349, 4.428, -5.218], [-4.174, 4.428, -5.218], [-8.349, 0.0, -3.131], [-4.174, 0.0, -3.131], [0.0, 0.0, -3.131], [-10.436, 1.476, -3.131], [-6.262, 1.476, -3.131], [-2.087, 1.476, -3.131], [-6.262, 2.952, -1.044], [-2.087, 2.952, -1.044], [-10.436, 2.952, -1.044], [-8.349, 4.428, -1.044], [-4.174, 4.428, -1.044], [0.0, 4.428, -1.044], [-4.174, 0.0, 1.044], [0.0, 0.0, 1.044], [-8.349, 0.0, 1.044], [-6.262, 1.476, 1.044], [-2.087, 1.476, 1.044], [-10.436, 1.476, 1.044], [-2.087, 2.952, 3.131], [-10.436, 2.952, 3.131], [-6.262, 2.952, 3.131], [-4.174, 4.428, 3.131], [0.0, 4.428, 3.131], [-8.349, 4.428, 3.131], [0.0, 0.0, 5.218], [-8.349, 0.0, 5.218], [-4.174, 0.0, 5.218], [-2.087, 1.476, 5.218], [-10.436, 1.476, 5.218], [-6.262, 1.476, 5.218], [-12.511, 4.398, 7.25], [-2.109, 2.973, 7.286], [-4.214, 4.411, 7.29], [-10.402, 2.951, 7.303], [-6.294, 2.919, 7.322], [-8.337, 4.444, 7.369], [-0.015, 0.056, 9.249], [-4.192, 5.905, 9.348], [-2.119, 1.46, 9.351], [-10.392, 1.438, 9.388], [-6.293, 1.473, 9.461], [-8.343, 5.849, 9.526], [-0.032, 4.176, 11.048], [-4.167, 4.368, 11.373], [-6.379, 3.082, 11.442], [-10.33, 2.9, 11.454], [-2.156, 2.775, 11.536], [-8.414, 4.615, 11.81], [-12.064, 5.152, 13.189], [-4.061, 5.491, 13.625], [-2.009, 1.371, 13.713], [-6.565, 2.459, 13.928], [-10.764, 2.236, 13.935], [-7.63, 5.038, 14.671], [-8.737, 2.248, 14.953], [-12.43, 0.986, 15.055], [-3.456, 2.025, 15.346], [-5.682, 0.914, 15.428], [-5.156, 3.714, 15.438], [-11.468, 3.878, 15.469], [-1.067, 4.884, 15.694], [-10.652, 5.846, 16.633], [-8.395, 0.803, 16.813], [-0.431, 2.642, 16.824], [-8.932, 3.705, 16.833], [-4.237, 5.604, 16.857], [-2.705, 3.763, 16.92], [-6.73, 2.682, 16.9], [-1.987, 0.826, 17.033], [-5.81, 0.838, 18.371], [-11.479, 3.856, 18.376], [-5.2, 3.798, 18.436], [-7.435, 4.875, 18.298], [-9.858, 1.944, 18.318], [-12.042, 0.877, 18.476], [-3.615, 1.923, 18.436], [-1.13, 4.886, 18.457], [-4.287, 5.644, 19.909], [-10.515, 5.662, 19.891], [-2.654, 3.774, 19.946], [-8.933, 3.776, 19.889], [-2.082, 0.825, 19.957], [-8.328, 0.818, 19.893], [-6.747, 2.704, 19.898], [-0.44, 2.704, 19.899], [-1.116, 4.892, 21.428], [-7.418, 4.881, 21.398], [-5.209, 3.803, 21.418], [-11.444, 3.817, 21.408], [-5.816, 0.85, 21.422], [-12.048, 0.869, 21.456], [-3.618, 1.931, 21.432], [-9.842, 1.931, 21.402], [-4.279, 5.647, 22.931], [-10.521, 5.659, 22.935], [-2.652, 3.774, 22.894], [-8.922, 3.786, 22.936], [-2.087, 0.823, 22.92], [-8.332, 0.834, 22.934], [-6.729, 2.709, 22.939], [-0.455, 2.703, 22.924], [-1.123, 4.879, 24.432], [-7.398, 4.894, 24.452], [-5.181, 3.802, 24.428], [-11.441, 3.804, 24.425], [-5.808, 0.855, 24.449], [-12.069, 0.861, 24.414], [-3.594, 1.932, 24.447], [-9.871, 1.933, 24.441]]}, "structure_relaxed_in_r2scan": {"lattice_angstrom": [[0.0, 5.904, 0.0], [-12.523, 0.0, 0.0], [3.444, -1.309, 42.971]], "species": ["Si", "Si", "Si", "Si", "Ir", "Ir", "Ir", "Ir", "Ir", "Si", "Ir", "Si", "Ir", "Si", "Si", "Ir", "Ir", "Si", "Ir", "Ir", "Si", "Si", "Si", "Ir", "Ir", "Ir", "P", "P", "In", "P", "In", "In", "In", "In", "P", "P", "In", "P", "P", "P", "In", "In", "P", "In", "In", "In", "In", "P", "P", "P", "In", "In", "In", "P", "P", "P", "In", "In", "In", "P", "P", "P", "In", "In", "In", "P", "P", "P", "In", "In", "In", "P", "P", "P", "In", "In", "In", "P", "P", "P", "P", "In", "P", "In", "In", "P", "In", "In", "P", "P", "P", "In", "P", "P", "In", "In", "In", "P", "In", "In", "P", "P", "P", "In", "Si", "Ir", "Si", "Ir", "Ir", "Ir", "Si", "Si", "Ir", "Si", "Ir", "Si", "Ir", "Si", "Ir", "Ir", "Ir", "Ir", "Si", "Si", "Ir", "Si", "Si", "Si", "Si", "Ir", "Ir", "Ir", "Ir", "Si", "Si", "Si", "Si", "Ir", "Ir", "Ir", "Ir", "Si", "Si", "Si", "Si", "Ir", "Ir", "Ir", "Ir", "Si", "Si", "Si", "Si", "Ir", "Ir", "Ir", "Ir", "Si", "Si"], "cartesian_positions_angstrom": [[-7.698, 1.084, -16.841], [-10.14, 4.014, -16.824], [-1.515, 1.017, -16.817], [-3.846, 4.1, -16.771], [-6.047, 5.14, -16.855], [-11.793, 2.169, -16.871], [-5.55, 2.178, -16.878], [-12.396, 5.107, -16.843], [-3.097, 2.183, -15.439], [-10.812, 0.31, -15.322], [-9.204, 2.15, -15.323], [-0.799, 3.312, -15.26], [-8.567, 5.091, -15.298], [-6.969, 3.287, -15.291], [-4.713, 0.2, -15.098], [-2.423, 5.166, -15.001], [-11.719, 2.128, -13.919], [-1.423, 1.063, -13.828], [-12.234, 5.154, -13.81], [-5.614, 2.085, -13.808], [-7.761, 0.957, -13.757], [-10.086, 3.99, -13.69], [-3.982, 3.889, -13.604], [-6.187, 5.002, -13.316], [-1.889, 3.202, -13.012], [-9.304, 2.137, -12.349], [-11.27, 0.876, -12.056], [-6.998, 2.992, -12.074], [-4.444, 0.104, -11.524], [-2.318, 1.539, -11.362], [-8.226, 5.65, -11.373], [-0.91, 5.13, -11.348], [-10.263, 2.809, -9.81], [-6.28, 3.121, -9.48], [-4.141, 4.488, -9.398], [-12.482, 4.162, -9.255], [-2.145, 2.839, -9.168], [-8.396, 4.494, -9.175], [-10.45, 1.571, -7.431], [-6.257, 1.549, -7.395], [-12.434, 5.863, -7.342], [-4.242, 5.892, -7.292], [-2.091, 1.332, -7.174], [-8.381, 0.14, -7.198], [-10.436, 2.952, -5.218], [-6.262, 2.952, -5.218], [-2.087, 2.952, -5.218], [0.0, 4.428, -5.218], [-8.349, 4.428, -5.218], [-4.174, 4.428, -5.218], [-8.349, 0.0, -3.131], [-4.174, 0.0, -3.131], [0.0, 0.0, -3.131], [-10.436, 1.476, -3.131], [-6.262, 1.476, -3.131], [-2.087, 1.476, -3.131], [-6.262, 2.952, -1.044], [-2.087, 2.952, -1.044], [-10.436, 2.952, -1.044], [-8.349, 4.428, -1.044], [-4.174, 4.428, -1.044], [0.0, 4.428, -1.044], [-4.174, 0.0, 1.044], [0.0, 0.0, 1.044], [-8.349, 0.0, 1.044], [-6.262, 1.476, 1.044], [-2.087, 1.476, 1.044], [-10.436, 1.476, 1.044], [-2.087, 2.952, 3.131], [-10.436, 2.952, 3.131], [-6.262, 2.952, 3.131], [-4.174, 4.428, 3.131], [0.0, 4.428, 3.131], [-8.349, 4.428, 3.131], [0.0, 0.0, 5.218], [-8.349, 0.0, 5.218], [-4.174, 0.0, 5.218], [-2.087, 1.476, 5.218], [-10.436, 1.476, 5.218], [-6.262, 1.476, 5.218], [-12.508, 4.408, 7.258], [-2.105, 2.981, 7.282], [-4.215, 4.416, 7.285], [-10.402, 2.95, 7.306], [-6.296, 2.921, 7.321], [-8.339, 4.448, 7.371], [-0.015, 0.058, 9.266], [-4.179, 5.911, 9.342], [-2.112, 1.474, 9.345], [-10.391, 1.437, 9.387], [-6.288, 1.475, 9.452], [-8.334, 5.847, 9.543], [-0.042, 4.182, 11.071], [-4.182, 4.378, 11.366], [-6.384, 3.083, 11.433], [-10.329, 2.922, 11.44], [-2.18, 2.767, 11.549], [-8.409, 4.632, 11.838], [-12.034, 5.181, 13.203], [-4.069, 5.49, 13.621], [-1.983, 1.339, 13.701], [-6.565, 2.443, 13.911], [-10.74, 2.231, 13.912], [-7.577, 5.036, 14.704], [-8.736, 2.268, 14.921], [-12.336, 0.982, 15.108], [-3.412, 2.005, 15.34], [-5.672, 0.937, 15.429], [-5.105, 3.723, 15.438], [-11.507, 3.864, 15.478], [-1.101, 4.886, 15.623], [-10.61, 5.833, 16.62], [-8.376, 0.854, 16.777], [-0.448, 2.644, 16.854], [-8.928, 3.759, 16.794], [-4.243, 5.614, 16.858], [-2.69, 3.744, 16.919], [-6.723, 2.709, 16.901], [-2.003, 0.801, 17.034], [-5.791, 0.835, 18.414], [-11.485, 3.835, 18.373], [-5.217, 3.783, 18.431], [-7.458, 4.894, 18.31], [-9.831, 1.939, 18.314], [-12.009, 0.851, 18.413], [-3.588, 1.91, 18.471], [-1.133, 4.876, 18.465], [-4.295, 5.638, 19.958], [-10.542, 5.7, 19.934], [-2.666, 3.782, 19.96], [-8.918, 3.827, 19.909], [-2.062, 0.831, 20.028], [-8.346, 0.872, 19.934], [-6.744, 2.732, 19.95], [-0.423, 2.683, 19.92], [-1.113, 4.882, 21.475], [-7.458, 4.892, 21.478], [-5.232, 3.788, 21.501], [-11.444, 3.802, 21.388], [-5.804, 0.836, 21.472], [-12.035, 0.848, 21.565], [-3.609, 1.941, 21.507], [-9.819, 1.932, 21.493], [-4.291, 5.658, 23.036], [-10.538, 5.652, 23.054], [-2.653, 3.805, 22.941], [-8.928, 3.81, 23.054], [-2.079, 0.853, 22.994], [-8.334, 0.856, 23.084], [-6.722, 2.719, 23.058], [-0.428, 2.725, 22.999], [-1.168, 4.861, 24.563], [-7.421, 4.889, 24.6], [-5.187, 3.788, 24.577], [-11.485, 3.767, 24.54], [-5.786, 0.833, 24.571], [-12.05, 0.827, 24.577], [-3.554, 1.939, 24.572], [-9.861, 1.935, 24.604]]}}], "notes_on_the_results": {"notes": ["the search could add or remove atoms at the chemical potentials given, as if from a reservoir, and the interface energy includes what that gained; had the two crystals been their only source, with pure elements left over, the same cells would give 1.42 J/m², or less if those elements reacted in turn", "the learned potential has this contact's own cell up to 5% from r²SCAN's, so its choice of cells, and the strain energy that the interface energy rests on, are less sure"]}, "run_times": ["structure search with the learned potential PET-MAD, 7 runs (145 to 222 atoms): 726 to 1,510 s each on 16 vCPUs (AMD EPYC, Intel Xeon).", "r²SCAN relaxation in our DFT code, 4 runs (146 to 222 atoms): 342 to 559 s each on 16 vCPUs (AMD EPYC, Intel Xeon).", "r²SCAN single point in our DFT code (222 atoms): 335 s on 60 vCPUs (AMD EPYC).", "r²SCAN single point in our DFT code, 3 runs (146 to 193 atoms): 125 to 291 s each on 16 vCPUs (AMD EPYC)."]}